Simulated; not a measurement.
{"formula": "LaFe4Sb12", "space_group": "Im-3", "property": "sound speeds, the Debye temperature, and rough estimates of the thermal conductivity", "method": {"name": "Christoffel's equation for sound, starting from the crystal as relaxed in PBE+D3", "program": "dft", "run_in": "PBE+D3", "by_quantity": ["Debye temperature, longitudinal speed of sound, transverse speed of sound: PBE+D3, from the elastic constants"], "in_general": "The elastic constants, from strained cells in the ground state's own method, give the speeds and the Debye temperature. Cahill's model gives the conductivity of a glass, and Slack's formula a rough one for the crystal, with no scattering calculated and the anharmonicity guessed from Poisson's ratio. In our test on 51 measured crystals, with r²SCAN's elastic constants, Slack's was typically off by a factor of 2.6, either way. The ground state's own program gives the stresses. Our own scripts fit the elastic constants to them, and apply the published formulas."}, "values": {"longitudinal_sound_speed_of_a_polycrystal_in_km/s": 4.72, "shear_sound_speed_of_a_polycrystal_in_km/s": 2.77, "Debye_mean_of_the_sound_speeds_in_km/s": 3.04, "highest_sound_speed_in_any_direction_in_km/s": 5.15, "lowest_sound_speed_in_any_direction_in_km/s": 2.46, "acoustic_impedance_of_a_polycrystal_in_MRayl": 38.3, "Debye_temperature_from_the_elastic_constants_in_K": 324, "least_lattice_thermal_conductivity_at_300_K_by_Cahill's_model_in_W/(m_K)": 0.68, "lattice_thermal_conductivity_at_300_K_by_Slack's_formula_in_W/(m_K)": null}, "structure": {"cell": {"a": 9.068}, "sites": [["La", "2a", 0, 0, 0], ["Fe", "8c", 0.25, 0.25, 0.25], ["Sb", "24g", 0, 0.1628, 0.3359]], "relaxed_in": "PBE+D3", "starting_structure": "a calculated one from the Materials Project"}, "notes_on_the_results": {"notes": ["Sound, from the elastic constants by the DFT code's PBE+D3: in a polycrystal 4.72 km/s lengthwise and 2.77 in shear, from a bulk modulus of 97.6 GPa, a shear modulus of 62.2 GPa and a density of 8.12 g/cm³. Its acoustic impedance is 38.3 MRayl.", "The three waves' speeds in km/s are 5.15, 2.46 and 2.46 along a. Over all directions they range from 2.46 to 5.15.", "Debye temperature: 324 K, from a mean speed of 3.04 km/s, which is over the single crystal's directions and weights the slowest waves most.", "Cahill's model gives 0.68 W/(m K) at 300 K for the conductivity that its lattice would have as a glass, which is roughly the least that it could have.", "In PBE+D3 it is a metal, whose electrons carry and scatter heat, so Slack's estimate is left out."]}, "run_times": {"this_calculation": ["PBE+D3 relaxation in a fixed cell for the elastic constants, 3 runs (17 atoms, 9×9×9 k-mesh, spin-polarised): from 53 s (3 steps) to 7.8 min (5 steps) on 16 vCPUs (AMD EPYC), summing to 15 min."]}}